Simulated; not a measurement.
{"formula": "CsNaRu2O8", "space_group": "C2/m", "property": "a calculation that gave no result", "of": {"calculation": "magnetocrystalline anisotropy", "settings": {"functional": "r2SCAN", "self-consistent": false}}, "method": {"name": "magnetocrystalline anisotropy, for the crystal as relaxed in r²SCAN", "program": "dft"}, "notes": ["The remaining notes are on the crystal's structure and ground state.", "r²SCAN can choose the wrong magnetic order, or give one to a crystal that really has none."], "caution": "The crystal's structure or ground state is in some doubt; see the notes after the results.", "structure": {"cell": {"a": 8.751, "b": 6.148, "c": 8.661, "beta": 98.09}, "sites": [["Cs", "2a", 0, 0, 0], ["Na", "2c", 0, 0, 0.5], ["Ru", "4i", 0.4004, 0, 0.7049], ["O", "4i", 0.2671, 0, 0.54], ["O", "4i", 0.3303, 0, 0.8811], ["O", "8j", -0.0087, 0.2653, 0.2995]], "relaxed_in": "r²SCAN", "starting_structure": "a calculated one from the Alexandria database"}, "ground_state": {"method": "r²SCAN", "program": "dft", "energy_above_hull_meV_per_atom": 30, "magnetic_order": "antiferromagnetic"}, "notes_on_the_results": {"notes": ["The anisotropy is not settled, since second variation couldn't be solved, and self-consistent runs alone aren't made for an order of so low a symmetry. The finest k-mesh has 40 points, with a smearing of 0.05 eV.", "The remaining notes are on the crystal's structure and ground state.", "Without a U, the gap in r²SCAN of a compound with moments on an open d shell can be several times too narrow.", "The ground state leaves out spin–orbit coupling, which is strong on Ru, and can change or remove the moments, and with them the order and any gap."]}, "run_times": {"this_calculation": ["r²SCAN single point with force-theorem magnetic anisotropy, stopped by an error (24 atoms, 40 k-points, spin-polarised): 1.7 min on 16 vCPUs (Intel Xeon).", "r²SCAN single point (24 atoms, 40 k-points, spin-polarised): 44 s on 16 vCPUs (Intel Xeon).", "pymatgen, Ewald sums of magnetic dipoles: 1 s on 4 vCPUs (AMD EPYC).", "Together these used 39 vCPU-minutes."]}}